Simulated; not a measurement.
{"formula": "CsBeF3", "space_group": "Pnma", "property": "second-order optical susceptibility", "method": {"name": "the symmetry of the structure as r²SCAN relaxed it, within 0.03 Å", "program": "dft", "known_error": "It is exact for that structure, but the relaxation can lose a weak distortion, and can't find one that the starting structure's symmetry forbids."}, "notes": ["The remaining notes are on the crystal's structure and ground state.", "The gap of a halide in r²SCAN is typically 25 to 35% too narrow, by our tests."], "values": {"powder_d_pm_per_V": 0.0, "largest_d_with_pump_and_harmonic_polarised_alike_pm_per_V": 0.0}, "structure": {"cell": {"a": 4.823, "b": 6.047, "c": 12.523}, "sites": [["Cs", "4c", 0.2337, 0.25, 0.105], ["Be", "4c", 0.319, 0.25, 0.8203], ["F", "4c", 0.1409, 0.25, 0.7135], ["F", "8d", 0.2368, 0.5392, 0.382]], "relaxed_in": "r²SCAN", "starting_structure": "a calculated one from the Materials Cloud three-dimensional crystals database, as copied in the data set Massive Atomic Diversity"}, "ground_state": {"method": "r²SCAN", "program": "dft", "energy_above_hull_meV_per_atom": 0, "magnetic_order": "none"}, "notes_on_the_results": {"notes": ["It is zero, since the crystal has an inversion centre.", "The remaining notes are on the crystal's structure and ground state.", "The crystal's relaxation began in space group P2_12_12_1 with 20 atoms in the primitive cell, and ended within 0.03 Å of the higher symmetry of space group Pnma."]}}